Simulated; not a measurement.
{"formula": "Ag2GeO3", "space_group": "Cmc2_1", "property": "elastic stiffness", "method": {"name": "r²SCAN, from the stresses under strains of about 1% with the atoms relaxed, at 0 K", "program": "dft", "known_error": "In our tests of r²SCAN on semiconductors and insulators without moments, the bulk modulus was typically 6% from the measured one (167 crystals), and the shear modulus 4%, mostly too high (57)."}, "notes": ["The constants are the independent ones, in Voigt's notation, with x along a and y in the plane of a and b.", "The first three moduli are a polycrystal's, as Hill's means of Reuss's and Voigt's bounds, and they give the sound speeds and the Debye temperature. The hydrostatic bulk modulus is a single crystal's, in the limit of zero pressure. The minimum conductivity is Cahill's estimate of what vibrations alone would carry in the same solid fully disordered, at high temperature, and isn't the crystal's.", "An elastically stable crystal can still have unstable vibrations.", "The remaining notes are on the crystal's structure and ground state.", "r²SCAN puts Cu's and Ag's filled d levels too high, so such a compound's gap is typically 0.8 to 1.5 eV too narrow, and can close."], "caution": "The crystal's structure or ground state is in some doubt; see the notes after the results.", "values": {"bulk_modulus_GPa": 77.8, "shear_modulus_GPa": 22.4, "young_modulus_GPa": 61.3, "poisson_ratio": 0.37, "elastically_stable": true, "elastic_constants_GPa": {"C11": 102, "C12": 66.8, "C13": 49.5, "C22": 143, "C23": 69.5, "C33": 104, "C44": 41.9, "C55": 16.2, "C66": 11.3}, "density_g_per_cm3": 6.52, "hydrostatic_bulk_modulus_GPa": 75.5, "bulk_modulus_bounds_GPa": [75.5, 80.1], "shear_modulus_bounds_GPa": [20.0, 24.8], "universal_anisotropy_index": 1.3, "bulk_over_shear_modulus": 3.48, "young_moduli_along_x_y_z_GPa": [66.7, 82.3, 66.5], "linear_compressibilities_along_x_y_z_per_TPa": [6.13, 1.3, 5.81], "longitudinal_sound_speed_km_per_s": 4.06, "transverse_sound_speed_km_per_s": 1.85, "mean_sound_speed_km_per_s": 2.09, "debye_temperature_K": 256, "minimum_lattice_thermal_conductivity_W_per_m_K": 0.73}, "structure": {"cell": {"a": 9.841, "b": 6.78, "c": 5.134}, "sites": [["Ag", "8b", 0.1498, 0.093, 0], ["Ge", "4a", 0, 0.3605, 0.502], ["O", "4a", 0, 0.4026, 0.1563], ["O", "8b", 0.1485, 0.2372, 0.5809]], "relaxed_in": "r²SCAN", "starting_structure": "a calculated one from the Open Quantum Materials Database"}, "ground_state": {"method": "r²SCAN", "program": "dft", "energy_above_hull_meV_per_atom": 41, "magnetic_order": "none"}, "notes_on_the_results": {"notes": ["The remaining notes are on the crystal's structure and ground state.", "Another structure of this formula, one from the Materials Project in space group P2_12_12_1, lies 26 meV per atom below the crystal."]}, "run_times": {"this_property": ["r²SCAN relaxation in a fixed cell for the elastic constants, 7 runs (12 atoms, 1,872 k-points): from 55 s (1 step) to 7.3 min (7 steps) on 16 vCPUs (AMD EPYC), summing to 35 min.", "r²SCAN single point for the elastic constants (12 atoms, 1,872 k-points): 39 s on 16 vCPUs (AMD EPYC).", "Together these used 9.4 vCPU-hours."]}}